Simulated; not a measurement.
{"formula": "ErTi2Ga4", "space_group": "I4/mmm", "property": "magnetic moments under pressure", "method": {"name": "r²SCAN, from cells of slightly less and more volume with the shape and atoms relaxed, at 0 K", "program": "our DFT code", "known_error": "In our tests of r²SCAN on three strongly magnetic metals, the net moment's fall with pressure was within 12% of the measured one in two of them, but three times too small in YFe₂, and in 29 crystals whose d ln m/d ln V was 1 or more, another meta-GGA found no magnetic order in half, and typically differed by a factor of two in the rest; none of those tests used our PAW files with 4f in the core."}, "notes": ["The remaining notes are on the crystal's structure and ground state.", "Er is calculated as trivalent, with its 4f electrons held in the core, so their moment and levels are left out. Its PAW file is pslibrary's, regenerated with an added f projector that was set by agreement with VASP.", "r²SCAN can give a metal moments that are too large, or that the real one lacks, and can choose the wrong order."], "structure": {"cell": {"a": 6.647, "c": 5.529}, "sites": [["Er", "2a", 0, 0, 0], ["Ti", "4d", 0, 0.5, 0.25], ["Ga", "8h", 0.305, 0.305, 0]], "relaxed_in": "r²SCAN", "starting_structure": "a measured one from the Crystallography Open Database"}, "values": {"log_moment_slope_with_log_volume": 1.25, "hydrostatic_bulk_modulus_GPa": 104}, "ground_state": {"method": "r²SCAN", "program": "our DFT code", "energy_above_hull_meV_per_atom": 7, "magnetic_order_without_4f_moments": "antiferromagnetic"}, "notes_on_the_results": {"notes": ["With 2% less and more volume (steps of 0.02 in ln V), and the shape and atoms relaxed, in the same magnetic order, the pressure changes by +2.17 and −1.98 GPa, which is a bulk modulus of 104 GPa. Each 1% of volume changes a by 0.29% and c by 0.42%.", "The integral of the spin density's size, which is 0.31 μB per atom, changes by −2.42% when squeezed and by +2.57% when stretched, so d ln m/d ln V is 1.25."]}, "run_times": {"this_property": ["Our DFT code, r²SCAN relaxation in a fixed cell, 5 runs (14 atoms, 360 k-points, spin-polarised): from 25 s (1 step) to 39 s (3 steps) on 16 vCPUs, summing to 2.6 min."]}}